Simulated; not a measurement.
{"formula": "SrTiOsO6", "space_group": "C2", "property": "effective masses", "method": {"name": "r²SCAN without spin–orbit coupling or phonons, as the bare bands' conductivity masses, averaged over each edge's carriers at 300 K", "program": "The DFT code and BoltzTraP2 26.3.1"}, "notes": ["A carrier's mass is the harmonic mean over directions.", "The distance to the next band is the least at one k-point, among the states within 0.1 eV of the edge.", "Spin–orbit coupling on its heavy atoms can change the masses markedly.", "The moments are held in their order, which a real crystal may have lost at 300 K. Another order, even of nearly the same energy, can halve or double a heavy mass.", "Values are capped at 50 mₑ. A heavier mass is only rough, and the interpolation's noise can make it far too light.", "Coordinates of k are in the reciprocal axes of the conventional cell.", "The remaining notes are on the crystal's structure and ground state.", "The magnetic orders were compared without spin–orbit coupling, which is strong on Os, and can change which is lowest.", "r²SCAN can choose the wrong magnetic order, or give one to a crystal that really has none."], "caution": "Some of these results are doubtful; see the notes after them.", "structure": {"cell": {"a": 11.847, "b": 8.96, "c": 5.173, "beta": 115.54}, "sites": [["Sr", "2a", 0, 0, 0], ["Sr", "2b", 0, 0.487, 0.5], ["Ti", "4c", 0.2307, 0.8296, 0.7147], ["Os", "4c", 0.2488, 0.1627, 0.764], ["O", "4c", 0.1443, 0.9991, 0.5217], ["O", "4c", 0.1473, 0.6796, 0.4552], ["O", "4c", 0.1489, 0.8114, 0.9619], ["O", "4c", 0.1498, 0.1898, 0.9522], ["O", "4c", 0.1506, 0.5044, 0.042], ["O", "4c", 0.1552, 0.3029, 0.4683]], "relaxed_in": "r²SCAN", "starting_structure": "a calculated one, made by putting other elements into a structure from the Materials Project or the Crystallography Open Database and relaxing it with the learned potential PET-OMat"}, "values": {"electron_mass_mₑ": 8.4, "electron_masses_by_direction_mₑ": {"along b": 6.2, "at 11° from a": 6.6, "at 11° from the normal to the ab plane": 24}, "electron_density_of_states_mass_mₑ": 7.7, "effective_density_of_conduction_states_at_300_K_per_cm3": 5.4e+20, "conduction_bottom_at": "zone-boundary point k = (0, 0, 0.5)", "distance_to_the_next_conduction_band_of_its_spin_eV": 0.36, "hole_mass_mₑ": 23, "hole_masses_by_direction_mₑ": {"along b": 14, "at 5° from c": 23, "at 5° from the normal to the bc plane": "over 50"}, "hole_density_of_states_mass_mₑ": 17, "effective_density_of_valence_states_at_300_K_per_cm3": 1.8e+21, "valence_top_at": "zone-boundary point k = (0.5, 0.5, 0)", "distance_to_the_next_valence_band_of_its_spin_eV": 0.19}, "ground_state": {"method": "r²SCAN", "program": "dft", "energy_above_hull_meV_per_atom": 24, "magnetic_order": "antiferromagnetic"}, "notes_on_the_results": {"notes": ["Holes, whose edge lies at the zone-boundary point k = (0.5, 0.5, 0): 13.6 mₑ along b, 23.0 at 5° from c and 64 at 5° from the normal to the bc plane, with a harmonic mean of 22.6. Their density-of-states mass, with all bands and valleys, is 17.0 mₑ. At the edge's own wavevector, the next band of its spin lies 0.32 eV lower. Among the states within 0.1 eV of the edge, that vertical distance falls to about 0.19 eV.", "HSE06 puts the valence top near k = (0.48, 0.4, −0.13), so the holes' masses may differ from these.", "The gap of these bands, 0.67 eV, is well under HSE06's, 1.89, so their edges may be other states than the real ones, or have other shapes.", "The remaining notes are on the crystal's structure and ground state.", "The crystal's relaxation began in space group P312 with 9 atoms in the primitive cell, and didn't keep that symmetry.", "Against the structure on which the magnetic orders were first compared, the lowest one's relaxation shifts atoms by up to 0.22 Å.", "Without a U, the gap in r²SCAN of a compound with moments on an open d shell can be several times too narrow."], "on_the_method": {"known_error": "We have no test on magnets or on bands as narrow as its electrons' and holes', whose masses depend strongly on the functional, and whose real carriers often hop as small polarons."}}, "run_times": {"this_property": ["r²SCAN single point with band energies (18 atoms, 175 k-points, bands at 132 k-points, spin-polarised): 5.1 min on 4 vCPUs (Intel Xeon).", "r²SCAN single point with band energies, 3 runs (18 atoms, 175 k-points, spin-polarised): from 67 s (bands at 290 k-points) to 2.3 min (bands at 320 k-points) on 16 vCPUs (Intel Xeon), summing to 4.6 min.", "BoltzTraP2, band interpolation and Boltzmann transport (18 atoms, 8 bands, 382 irreducible k-points): 9 s on 4 vCPUs (Intel Xeon).", "Together these used 94 vCPU-minutes."]}}